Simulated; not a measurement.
{"formula": "Ca3PdAg", "space_group": "P2_1/c", "property": "Bader charges", "method": {"name": "r²SCAN, with Bader's analysis of the density", "program": "our DFT code", "known_error": "In our tests on over 100 crystals, our DFT code's and VASP's mean charges of an element differed by 0.01 e in the median, and by about 0.3 e at most, in perchlorates, where our DFT code's match a calculation with all the electrons."}, "notes": ["A Bader charge is not an oxidation state: in a salt it's usually smaller, and in an alloy it also counts how the atoms share the space.", "Our own script averages the atoms' charges, and gives any maximum of the density on a bond between two like atoms of a non-metal or metalloid to those atoms.", "Electrons between the atoms, as in an electride, count as an atom's unless the density has a maximum there."], "structure": {"cell": {"a": 9.172, "b": 7.628, "c": 8.377, "beta": 106.24}, "sites": [["Ca", "4e", 0.0463, 0.0083, 0.2139], ["Ca", "4e", 0.2723, 0.6553, 0.1028], ["Ca", "4e", 0.3459, 0.1829, 0.976], ["Pd", "4e", 0.0658, 0.172, 0.5305], ["Ag", "4e", 0.4217, 0.5378, 0.8219]], "relaxed_in": "r²SCAN", "starting_structure": "a calculated one from the Alexandria database"}, "values": {"mean_charges_e": {"Ca": 1.28, "Pd": -2.05, "Ag": -1.77}, "mean_basin_volumes_Å3": {"Ca": 17.3, "Pd": 42.7, "Ag": 46.0}}, "ground_state": {"method": "r²SCAN", "program": "our DFT code", "energy_above_hull_meV_per_atom": 36, "magnetic_order": "none"}, "run_times": {"this_property": ["Our DFT code, r²SCAN single point with Bader charges (20 atoms, 168 k-points): 50 s on 16 vCPUs (Intel Xeon)."]}}